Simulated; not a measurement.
{"formula": "CuPtO3", "space_group": "Cmmm", "property": "band gap", "method": {"name": "HSE06, without phonons or spin–orbit coupling", "program": "our DFT code", "known_error": "In our tests on nine magnetic oxides of copper, HSE06's gap was always wider than the measured one, by 1.4 eV on average."}, "notes": ["Whether the gap is direct is judged in the zone of the magnetic cell, which is twice as large as the crystal's primitive cell and folds its bands.", "HSE06 with spin–orbit coupling isn't set up here for magnets.", "Spin–orbit coupling, which is left out, may change this gap.", "The remaining notes are on the crystal's structure and ground state.", "r²SCAN binds monovalent Cu in oxides too weakly against divalent Cu and the metal, by about 0.1 eV for each Cu atom in our test against measurement. So it makes Cu₂O unstable against CuO and Cu, though the real one is stable.", "The ground state's two gaps alone don't show whether spin–orbit coupling has inverted the bands.", "Without a U, r²SCAN can turn an insulating oxide or halide with moments into a metal.", "r²SCAN can give a metal moments that are too large, or that the real one lacks, and can choose the wrong order."], "structure": {"cell": {"a": 7.005, "b": 9.876, "c": 3.116}, "sites": [["Cu", "2a", 0, 0, 0], ["Cu", "2b", 0.5, 0, 0], ["Pt", "4f", 0.25, 0.25, 0.5], ["O", "4j", 0, 0.1421, 0.5], ["O", "8p", 0.1976, 0.3716, 0]], "relaxed_in": "r²SCAN", "starting_structure": "a calculated one from the Alexandria database"}, "values": {"band_gap_eV": 2.0, "gap_type": "indirect", "least_direct_gap_eV": 2.24, "band_gap_with_spin_orbit_eV": null, "sizes_of_the_largest_moments_within_atomic_spheres_μB": {"Cu": 0.77}}, "ground_state": {"method": "r²SCAN", "program": "our DFT code", "energy_above_hull_meV_per_atom": 2, "band_gap_eV": 0.0, "band_gap_with_spin_orbit_eV": 0.06, "magnetic_order": "antiferromagnetic"}, "repeats": [{"of": "relaxation and ground state", "report": ["Where the record gives no value, any figure that this repeat has for it isn't a value either.", "VASP relaxed CuPtO₃ again in r²SCAN, from our DFT code's structure but with its own starting spins, with VASP's own PAW files and energies of the elements. Our DFT code's values are in brackets.", "It has space group Cmmm, with a = 7.017 Å (7.005 Å), b = 9.882 Å (9.876 Å), c = 3.113 Å (3.116 Å), and no atom shifted by more than 0.008 Å within the cell.", "Formation energy: −0.681 eV per atom (−0.681).", "Volume: 10.79 Å³ per atom (10.78).", "Net moment: 0.00 μB per formula unit (0.00).", "Largest site moment: 0.61 μB (0.63).", "Magnetism: ferrimagnetic, with no net moment. Spins are parallel out to 3.11 Å, and opposed in all of the Cu1–Cu2 pairs at 3.51 Å and in all at 4.69 Å. The moments within atomic spheres, whose radii are about 0.4 of each atom's shortest bond and so grow with it, are Cu1 0.61, Cu2 −0.53, O1 0.14, O2 −0.08 μB.", "No state is clearly lower than this one, of those found from 15 collinear starts. On the structure relaxed from parallel spins, rougher runs with fewer k-points give the states these energies in meV per Cu, by the share of pairs that are opposed: half of Cu1–Cu1 at 3.11 Å, half of Cu2–Cu2 at 3.11 Å, none of Cu1–Cu2 at 3.51 Å and all of Cu2–Cu2 at 6.06 Å, −9.0; this order (none of Cu1–Cu1 at 3.11 Å, none of Cu2–Cu2 at 3.11 Å, all of Cu1–Cu2 at 3.51 Å and none of Cu2–Cu2 at 6.06 Å), −5.4; parallel, 0. With each relaxed and with the full k-points, this state lies 5.4 meV per Cu below parallel spins. The list leaves out further states, from +86 up.", "VASP gave no result for the bands, so that hasn't been repeated."], "run_times": {"this_calculation": ["The learned potential PET-OMat, finite-difference Hessian to precondition DFT's relaxation, 5 runs: from 9 s (10 atoms) to 11 s (40 atoms) on 4 vCPUs (AMD EPYC), summing to 51 s."]}}, {"of": "a hybrid functional", "report": ["Where the record gives no value, any figure that this repeat has for it isn't a value either.", "VASP repeated HSE06 on the ground state's structure, at the same band edges, and found a gap of 2.04 eV. It ran on a coarse k-mesh. Its gap is corrected by the change in our DFT code's from that mesh to a finer one, which is +0.02 eV and is included in that figure.", "Moments in HSE06: Cu1 0.77 (0.63 before), Cu2 0.68 (0.55 before) μB, with a net moment of 0.00 μB per formula unit."], "run_times": {"this_calculation": ["Our DFT code, HSE06 single point with band energies (20 atoms, 4 k-points, bands at 2 k-points, spin-polarised): 28 s on 16 vCPUs (Intel Xeon)."]}}], "notes_on_the_results": {"notes": ["The structure was relaxed as a metal's, since r²SCAN leaves it no gap."]}, "run_times": {"this_property": ["Our DFT code, HSE06 single point with band energies, 2 runs (20 atoms, 75 k-points, spin-polarised): 88 s (bands at 4 k-points) and 3.3 min (bands at 5 k-points) on 16 vCPUs (Intel Xeon)."]}}